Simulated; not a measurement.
{"formula": "P15H", "space_group": "P-1", "property": "spin–orbit splittings at the band edges", "method": {"name": "r²SCAN with spin–orbit coupling", "program": "dft", "known_error": "In our tests on 11 semiconductors with no atom heavier than tellurium, r²SCAN's split-off energies were typically 5% under the measured ones (in Carrier and Wei, arXiv:cond-mat/0403409), while its gaps are usually too narrow, and its spin splittings have had only one test against measurement (Sakano et al., arXiv:1205.3005)."}, "notes": ["The bands, and so the gap, were made self-consistent with spin–orbit coupling, with no atom moved.", "The crystal has an inversion, which with time reversal keeps every level twofold, so no band's spins are split.", "Coordinates of k are in the reciprocal axes of the conventional cell.", "The remaining notes are on the crystal's structure and ground state.", "The gap in r²SCAN+rVV10 is typically 20 to 30% too narrow, by our tests."], "values": {"r²SCAN_gap_without_the_coupling_eV": 1.61, "r²SCAN_gap_with_the_coupling_eV": 1.61, "valence_top_at": "near k = (0.1, 0.19, −0.09)", "conduction_bottom_at": "zone-boundary point k = (0.5, −0.5, 0)", "valence_spin_splitting_meV": 0, "valence_spin_splitting_coefficient_α_eV_Å": 0, "conduction_spin_splitting_meV": 0, "conduction_spin_splitting_coefficient_α_eV_Å": 0}, "structure": {"cell": {"a": 7.032, "b": 9.065, "c": 11.281, "alpha": 100.23, "beta": 99.96, "gamma": 106.58}, "sites": [["P", "2i", 0.0099, 0.3248, 0.4031], ["P", "2i", 0.0487, 0.5043, 0.8508], ["P", "2i", 0.0343, 0.9303, 0.656], ["P", "2i", 0.0893, 0.7235, 0.2877], ["P", "2i", 0.1145, 0.9567, 0.8579], ["P", "2i", 0.2277, 0.6344, 0.7396], ["P", "2i", 0.2261, 0.4153, 0.1516], ["P", "2i", 0.2559, 0.7996, 0.1489], ["P", "2i", 0.2995, 0.4279, 0.3548], ["P", "2i", 0.325, 0.0085, 0.5987], ["P", "2i", 0.3287, 0.6769, 0.4296], ["P", "2i", 0.3773, 0.868, 0.8706], ["P", "2i", 0.396, 0.2666, 0.644], ["P", "2i", 0.4598, 0.65, 0.1531], ["P", "2i", 0.4456, 0.0375, 0.2592], ["H", "2i", 0.2275, 0.1222, 0.8924]], "relaxed_in": "r²SCAN+rVV10", "starting_structure": "a guess, made by putting other elements into another crystal's structure, and relaxing or resizing it with learned potentials"}, "ground_state": {"method": "r²SCAN+rVV10", "program": "dft", "energy_above_hull_meV_per_atom": 0, "magnetic_order": "none"}, "notes_on_the_results": {"notes": ["Without the coupling, neither edge is a threefold level that lies clear of the other bands, so no split-off energy is given."]}, "run_times": {"this_property": ["r²SCAN single point, 2 runs (32 atoms): 11 s (18 k-points) and 20 s (72 k-points) on 16 vCPUs (Intel Xeon).", "r²SCAN single point with band energies, 4 runs (32 atoms, 18 k-points): from 12 s (bands at 10 k-points) to 33 s (bands at 77 k-points) on 16 vCPUs (Intel Xeon), summing to 81 s.", "r²SCAN+SOC single point with band energies (32 atoms, 18 k-points, with a search for the band edges over many further k-points): 46 s on 16 vCPUs (Intel Xeon).", "Together these used 42 vCPU-minutes."]}}